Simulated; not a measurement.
{"formula": "Mg4Ag2In5", "space_group": "P2/m", "property": "surface energy and work function", "of": {"face": "(1 0 0)", "terminations": ["In, with In at 0.33 Å and In at 0.67 Å beneath it as cut", "Mg, with Mg at 0.21 Å and In at 0.62 Å beneath it as cut"]}, "method": {"name": "r²SCAN on a slab", "program": "dft", "known_error": "In our r²SCAN tests, work functions were 0.2 eV too low on average and up to 0.7 (37 faces of 16 crystals), and five elements' mean surface energies within 21% of measurement; compounds' are untested."}, "notes": ["The surface stress is rough: in our test on one face of a metal, it went from 0.8 to 1.9 N/m with the mesh and the thickness.", "The cut breaks 25.8 Mg–In (3.06 to 3.32 Å), 6.5 In–In (3.09 to 3.49 Å) and 3.2 Ag–In (2.91 Å) bonds per nm², for the two new faces together.", "The slab's two sides differ, so its energy and stress are their means, and any pair of numbers is in the order of the terminations.", "The slab is bare and stoichiometric. A learned potential (PET-OMat) chose its cut and starting positions, from which r²SCAN relaxed it, with its middle held. A reconstruction may have been missed, and no other thickness was tried."], "values": {"mean_surface_energy_J_per_m2": 0.58, "work_function_eV": [4.1, 3.65], "mean_tensile_surface_stress_averaged_over_directions_N_per_m": 1.0, "outer_atoms_move_out_from_slab_middle_A": [{"In": -0.1}, {"Mg": -0.14}]}, "structure": {"cell": {"a": 7.763, "b": 3.23, "c": 9.59, "beta": 92.75}, "sites": [["Mg", "2m", 0.2714, 0, 0.577], ["Mg", "2m", 0.2986, 0, 0.1348], ["Ag", "2n", 0.4179, 0.5, 0.3655], ["In", "1b", 0, 0.5, 0], ["In", "2n", 0.043, 0.5, 0.329], ["In", "2n", 0.352, 0.5, 0.8615]], "relaxed_in": "r²SCAN", "starting_structure": "a calculated one from the Alexandria database", "slab": {"atoms": 22, "thickness_A": 15.5, "surface_cell": {"a": 3.23, "b": 9.59, "gamma": 90.0}}}, "ground_state": {"method": "r²SCAN", "program": "dft", "energy_above_hull_meV_per_atom": 0, "magnetic_order": "none"}, "notes_on_the_results": {"notes": ["Another cut of this face gives 0.6 J/m², as the mean of its two sides.", "Another cut of this face gives 0.59 J/m²."]}, "run_times": {"this_property": ["The learned potential PET-OMat, first guess at the structure, which DFT may not use (11 atoms): 10 s on 4 vCPUs (Intel Xeon).", "The learned potential PET-OMat, screening and relaxations of candidate slabs, 3 runs (at most 112 atoms): from 43 s (1 face) to 6.0 min (15 faces) on 16 vCPUs, summing to 8.1 min.", "r²SCAN relaxation in a fixed cell, 8 runs (cell with vacuum): from 24 s (22 atoms, 60 k-points, 4 steps) to 1.8 min (44 atoms, 24 k-points, 4 steps) on 16 vCPUs (AMD EPYC), summing to 6.9 min.", "r²SCAN single point, 13 runs: from 18 s (11 atoms, 833 k-points) to 98 s (22 atoms, 119 k-points, cell with vacuum) on 16 vCPUs, summing to 9.4 min.", "Together these used 6.5 vCPU-hours.", "These runs were for 8 cuts of its faces together."]}}